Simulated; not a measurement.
{"formula": "C7H8N2O3", "space_group": "Pnma", "property": "spin–orbit splittings at the band edges", "method": {"name": "r²SCAN with spin–orbit coupling", "program": "dft", "known_error": "In our tests on 11 semiconductors with no atom heavier than tellurium, r²SCAN's split-off energies were typically 5% under the measured ones (in Carrier and Wei, arXiv:cond-mat/0403409), while its gaps are usually too narrow, and its spin splittings have had only one test against measurement (Sakano et al., arXiv:1205.3005)."}, "notes": ["The bands, and so the gap, were made self-consistent with spin–orbit coupling, with no atom moved.", "The crystal has an inversion, which with time reversal keeps every level twofold, so no band's spins are split.", "Coordinates of k are in the reciprocal axes of the conventional cell."], "caution": "The crystal's structure or ground state is in some doubt; see the notes after the results.", "values": {"r²SCAN_gap_without_the_coupling_eV": 1.58, "r²SCAN_gap_with_the_coupling_eV": 1.58, "valence_top_at": "Γ", "conduction_bottom_at": "zone-boundary point k = (0, 0.5, 0.5)", "valence_spin_splitting_meV": 0, "valence_spin_splitting_coefficient_α_eV_Å": 0, "conduction_spin_splitting_meV": 0, "conduction_spin_splitting_coefficient_α_eV_Å": 0}, "structure": {"cell": {"a": 15.892, "b": 6.192, "c": 7.07}, "sites": [["C", "4c", 0.0049, 0.25, 0.0988], ["C", "4c", 0.0138, 0.25, 0.2983], ["C", "4c", 0.2679, 0.25, 0.654], ["C", "4c", 0.3535, 0.25, 0.3805], ["C", "4c", 0.3604, 0.25, 0.1812], ["C", "4c", 0.4252, 0.25, 0.4883], ["C", "4c", 0.4377, 0.25, 0.0963], ["H", "4c", 0.0867, 0.25, 0.5343], ["H", "4c", 0.1423, 0.25, 0.3208], ["H", "4c", 0.2014, 0.25, 0.6887], ["H", "4c", 0.3033, 0.25, 0.097], ["H", "4c", 0.4233, 0.25, 0.6405], ["H", "4c", 0.443, 0.25, 0.9435], ["H", "8d", 0.2026, 0.6051, 0.213], ["O", "4c", 0.0634, 0.25, 0.804], ["O", "4c", 0.148, 0.25, 0.0454], ["O", "4c", 0.2743, 0.25, 0.4524], ["N", "4c", 0.0755, 0.25, 0.9778], ["N", "4c", 0.0873, 0.25, 0.3915]], "relaxed_in": "r²SCAN+rVV10", "starting_structure": "a measured one from the Crystallography Open Database"}, "ground_state": {"method": "r²SCAN+rVV10", "program": "dft", "energy_above_hull_meV_per_atom": 372, "magnetic_order": "none"}, "notes_on_the_results": {"notes": ["Without the coupling, neither edge is a threefold level that lies clear of the other bands, so no split-off energy is given.", "The remaining notes are on the crystal's structure and ground state.", "In our tests on crystals of molecules, so narrow a gap in r²SCAN+rVV10 was typically 25 to 40% narrower than HSE06's, which may itself be too narrow."]}, "run_times": {"this_property": ["r²SCAN single point, 2 runs (80 atoms): 8 s (18 k-points) and 15 s (60 k-points) on 16 vCPUs (AMD EPYC).", "r²SCAN single point with band energies, 2 runs (80 atoms, 18 k-points): 13 s (bands at 37 k-points) and 19 s (bands at 15 k-points) on 16 vCPUs.", "r²SCAN+SOC single point with band energies (80 atoms, 18 k-points, with a search for the band edges over many further k-points): 30 s on 16 vCPUs (AMD EPYC).", "Together these used 23 vCPU-minutes."]}}